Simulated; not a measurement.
{"material": "amorphous Si₆₁B₃₉ oxide", "family": "silicate glasses and oxynitrides", "design": {"base": "Si", "second": "B", "second_percent": 39, "third": null, "third_percent": 0, "fourth": null, "fourth_percent": 0, "nitrogen": 0}, "nominal_atomic_percent": {"B": 13.9, "O": 64.35, "Si": 21.75}, "method": "One cell of this glass, which learned potentials quenched from the melt and DFT then relaxed. One cell's values scatter about the glass's. Springs kept the hot anions from pairing. So fast a quench leaves more disorder than a real glass has, and the composition may really crystallise or unmix. VASP then calculated the cells in r²SCAN+rVV10 at one k-point, without spin. A cell counts as relaxed if no force is over 0.15 eV/Å. A learned potential proposes how the ions follow a strain or a field, and directions in which it slides are pinned. That can leave one cell's modulus a fifth too high. The moduli are Voigt's averages, an upper bound. Neighbours are counted within 1.32 times the cation's usual distance to its three nearest anions, and their means are over the cations. The mean bond length averages each kind of bond's median. The formation energy is from the elements' crystals and molecules, whose runs had their own cutoff and k-meshes, with no correction. The electrons' responses are plain r²SCAN's. The spectrum is of independent electrons on a finer mesh, with the empty bands raised by HSE06's shift. Tauc's line is fitted where α is 30,000 to 200,000 per cm, and no gap is given where it ends well below the cells' lowest transitions. The index is at 633 nm, from ε∞ in a finite field, with that spectrum's dispersion.", "check_against_measurements": {"summary": "Against measurements on dense films and bulk glasses of oxides and oxynitrides, this method's mean error, and its root-mean-square error in a change, were: density 1% low and 5% (45 cases); Young's modulus 18% low and 21% (29 cases); index 1% high and 3% (34 cases); dielectric constant κ 3% low and 37% (76 cases); Tauc gap 13% low and 23% (31 cases, and 1 with no value). Over amorphous materials of all sorts, they were 1% high and 2% for 50 bond lengths, and 1% high and 13% for 53 coordination numbers. No formation energy or thermal conductivity was compared.", "properties": {"density": {"bar": "met", "least_change_taken_as_resolved": "12%"}, "Young's modulus": {"bar": "missed, with an error in a change of 21% (23% among films), against a bar of 11% and 64% for predicting no change", "least_change_taken_as_resolved": "26%"}, "refractive index": {"bar": "missed, with an error in a change of 4.1% among films, against a bar of 3.5% and 19% for predicting no change", "least_change_taken_as_resolved": "7%"}, "dielectric constant κ": {"bar": "missed, with an error in a change of 37% (45% among films), against a bar of 15% and 90% for predicting no change", "least_change_taken_as_resolved": "57%"}, "Tauc gap": {"bar": "missed, with an error in a change of 23%, against a bar of 9% and 39% for predicting no change", "least_change_taken_as_resolved": "26%"}, "mean bond length": {"bar": "missed, with an error in a change of 2.7% among films, against a bar of 2% and 22% for predicting no change", "least_change_taken_as_resolved": "4%"}, "mean coordination number": {"bar": "missed, with an error in a change of 13% (15% among films), against a bar of 10% and 69% for predicting no change", "least_change_taken_as_resolved": "17%"}}}, "atoms_in_the_cell": {"B": 14, "O": 65, "Si": 22}, "density_g_per_cm3": 2.202, "youngs_modulus_gpa": 48.961, "mean_coordination": 3.611, "mean_bond_length_angstrom": 1.535, "formation_energy_ev_per_atom": -2.831, "static_dielectric_constant": 3.797, "refractive_index": 1.484, "tauc_gap_ev": 8.549, "bulk_modulus_gpa": 31.577, "shear_modulus_gpa": 19.717, "electronic_dielectric_constant": 2.179, "hse06_gap_between_levels_at_gamma_ev": 7.581, "failures": [], "structure_from_the_learned_potential": {"cubic_cell_side_angstrom": 11.092, "positions_angstrom": {"B": [[4.213, 7.491, 5.603], [6.587, 4.813, 10.649], [4.666, 3.904, 9.111], [3.334, 10.158, 10.672], [10.843, 10.9, 2.925], [10.309, 3.179, 0.827], [10.795, 5.629, 7.796], [3.798, 6.094, 1.657], [2.615, 0.27, 8.695], [9.916, 1.695, 5.939], [1.565, 3.279, 0.036], [0.23, 0.852, 8.342], [7.45, 9.195, 6.476], [2.509, 3.507, 5.015]], "O": [[10.929, 4.732, 3.907], [10.53, 0.477, 5.764], [2.405, 10.473, 9.706], [5.426, 4.708, 9.907], [9.822, 10.89, 2.011], [3.711, 0.008, 0.492], [9.735, 7.709, 3.934], [10.553, 2.839, 5.648], [7.236, 1.639, 0.814], [8.55, 9.981, 6.661], [2.035, 2.265, 4.762], [8.361, 1.286, 9.537], [0.039, 9.842, 3.724], [6.715, 4.232, 0.77], [6.837, 9.107, 5.251], [4.9, 7.05, 6.695], [4.82, 2.418, 0.896], [7.124, 5.964, 7.725], [3.747, 3.887, 4.611], [2.96, 1.583, 2.43], [4.469, 5.215, 2.445], [8.544, 3.729, 8.447], [7.0, 0.555, 4.705], [5.193, 2.716, 8.721], [2.514, 6.402, 2.035], [2.521, 2.315, 10.942], [9.673, 3.218, 10.723], [0.391, 7.749, 1.919], [3.809, 8.783, 5.43], [7.469, 9.971, 2.768], [8.66, 1.68, 6.471], [3.845, 8.915, 10.761], [5.359, 7.388, 9.261], [4.431, 6.582, 0.561], [9.755, 6.02, 8.61], [10.854, 8.941, 6.145], [3.864, 6.604, 4.616], [1.573, 0.938, 8.144], [2.643, 10.9, 4.39], [7.664, 5.512, 10.189], [0.989, 5.493, 8.229], [6.032, 5.163, 4.461], [2.87, 8.835, 2.816], [9.484, 5.893, 2.079], [1.619, 4.496, 10.532], [6.95, 8.538, 7.548], [1.693, 4.377, 5.669], [5.05, 10.145, 3.602], [9.6, 3.316, 1.982], [8.417, 4.305, 4.058], [10.647, 10.749, 8.177], [0.556, 0.899, 3.015], [6.241, 0.873, 7.201], [7.947, 10.375, 0.17], [5.98, 0.421, 9.808], [10.675, 2.036, 8.604], [6.64, 2.965, 5.592], [1.222, 7.573, 4.334], [2.803, 6.723, 9.607], [9.02, 8.388, 1.421], [6.421, 2.931, 2.992], [0.563, 3.013, 0.917], [3.439, 4.326, 8.655], [10.494, 5.34, 6.49], [3.873, 0.491, 8.218]], "Si": [[8.566, 9.926, 1.595], [9.3, 2.565, 9.299], [10.996, 8.494, 4.599], [4.106, 7.402, 10.285], [8.274, 5.331, 8.698], [3.478, 1.547, 0.92], [9.598, 4.564, 2.998], [2.035, 1.109, 3.655], [6.289, 2.812, 1.399], [6.061, 7.21, 7.812], [3.581, 9.638, 4.052], [6.591, 10.219, 4.079], [10.126, 10.286, 6.712], [7.361, 0.647, 10.635], [4.479, 5.217, 4.067], [0.087, 4.308, 5.449], [1.777, 7.624, 2.779], [7.126, 1.492, 6.012], [5.317, 1.129, 8.499], [2.227, 5.259, 9.235], [6.899, 3.825, 4.257], [9.928, 7.419, 2.319]]}}, "structure_relaxed_by_dft": {"cubic_cell_side_angstrom": 11.091, "positions_angstrom": {"B": [[4.199, 7.484, 5.601], [6.588, 4.819, 10.645], [4.665, 3.905, 9.095], [3.346, 10.155, 10.693], [10.831, 10.899, 2.924], [10.307, 3.167, 0.828], [10.794, 5.646, 7.792], [3.811, 6.08, 1.654], [2.62, 0.268, 8.7], [9.917, 1.701, 5.938], [1.575, 3.269, 0.033], [0.226, 0.859, 8.341], [7.446, 9.193, 6.465], [2.516, 3.505, 5.034]], "O": [[10.941, 4.725, 3.901], [10.528, 0.478, 5.767], [2.421, 10.481, 9.725], [5.435, 4.695, 9.897], [9.813, 10.893, 2.004], [3.729, 0.006, 0.514], [9.736, 7.691, 3.933], [10.554, 2.848, 5.656], [7.237, 1.64, 0.81], [8.548, 9.975, 6.656], [2.035, 2.266, 4.77], [8.345, 1.3, 9.523], [0.023, 9.831, 3.715], [6.717, 4.236, 0.769], [6.849, 9.102, 5.229], [4.88, 7.039, 6.696], [4.824, 2.422, 0.919], [7.116, 5.97, 7.718], [3.758, 3.887, 4.634], [2.946, 1.581, 2.435], [4.46, 5.188, 2.451], [8.544, 3.747, 8.446], [7.003, 0.555, 4.7], [5.178, 2.709, 8.704], [2.53, 6.412, 2.021], [2.535, 2.305, 10.944], [9.662, 3.208, 10.726], [0.389, 7.721, 1.917], [3.797, 8.78, 5.427], [7.459, 9.98, 2.75], [8.655, 1.685, 6.463], [3.849, 8.907, 10.778], [5.353, 7.383, 9.256], [4.452, 6.564, 0.559], [9.747, 6.041, 8.599], [10.849, 8.933, 6.142], [3.867, 6.602, 4.6], [1.572, 0.945, 8.164], [2.629, 10.897, 4.397], [7.664, 5.528, 10.186], [0.984, 5.505, 8.237], [6.041, 5.172, 4.461], [2.866, 8.841, 2.814], [9.474, 5.877, 2.075], [1.631, 4.49, 10.532], [6.929, 8.544, 7.536], [1.695, 4.377, 5.689], [5.043, 10.156, 3.606], [9.605, 3.301, 1.992], [8.428, 4.298, 4.073], [10.644, 10.751, 8.171], [0.543, 0.901, 3.034], [6.246, 0.864, 7.199], [7.956, 10.375, 0.152], [5.968, 0.428, 9.81], [10.661, 2.042, 8.589], [6.631, 2.966, 5.595], [1.229, 7.57, 4.33], [2.8, 6.725, 9.625], [9.017, 8.385, 1.422], [6.434, 2.937, 2.997], [0.563, 2.998, 0.903], [3.437, 4.341, 8.645], [10.497, 5.357, 6.482], [3.875, 0.477, 8.204]], "Si": [[8.563, 9.926, 1.583], [9.293, 2.576, 9.293], [10.996, 8.486, 4.597], [4.113, 7.399, 10.294], [8.271, 5.349, 8.693], [3.488, 1.546, 0.934], [9.602, 4.553, 3.001], [2.025, 1.112, 3.664], [6.3, 2.817, 1.403], [6.048, 7.212, 7.804], [3.575, 9.642, 4.054], [6.59, 10.22, 4.068], [10.122, 10.28, 6.71], [7.358, 0.65, 10.626], [4.485, 5.21, 4.073], [0.09, 4.313, 5.451], [1.782, 7.619, 2.772], [7.124, 1.492, 6.009], [5.314, 1.125, 8.488], [2.224, 5.266, 9.235], [6.905, 3.83, 4.266], [9.921, 7.405, 2.314]]}}, "run_times": ["melt and quench on the learned potential PET-MAD-S 1.6 (with VASP's single points, to correct its pressure), 6 runs (101 atoms): 6,829 to 8,253 s each on 4 vCPUs (AMD EPYC).", "r²SCAN+rVV10 relaxation in VASP, 6 runs (101 atoms): 195 to 372 s each on 16 vCPUs (AMD EPYC, Intel Xeon).", "r²SCAN response to a field in VASP, 4 runs (101 atoms): 624 to 1,955 s each on 16 vCPUs (AMD EPYC, Intel Xeon).", "r²SCAN response to a field in VASP (again, by damped steps, as the Born charges had missed their sum rule), 3 runs (101 atoms): 1,307 to 2,708 s each on 16 vCPUs (AMD EPYC).", "r²SCAN+rVV10 force constants in VASP, 4 runs (101 atoms): 436 to 773 s each on 16 vCPUs (AMD EPYC, Intel Xeon).", "r²SCAN+rVV10 elastic constants in VASP, 6 runs (101 atoms): 691 to 1,193 s each on 16 vCPUs (AMD EPYC).", "HSE06 levels in VASP, 4 runs (101 atoms): 136 to 221 s each on 16 vCPUs (AMD EPYC).", "r²SCAN optical spectrum in VASP, 4 runs (101 atoms): 351 to 750 s each on 16 vCPUs (AMD EPYC, Intel Xeon)."]}